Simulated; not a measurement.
{"formula": "CaPd2P", "space_group": "Cmcm", "property": "orbital make-up of the electronic states", "method": {"name": "r²SCAN, with Löwdin's projections of the states", "program": "our DFT code", "known_error": "In our tests on 61 crystals, our DFT code and VASP agreed within 0.05 eV on a centre and 1 point on a share nine times in ten, but another choice of orbitals often changes a share by 10 to 60% of itself, and typically moves a centre by 0.1 eV, or by 0.3 for an early metal's d and 0.7 for a metal's p."}, "notes": ["Our DFT code projects the states on free atoms' orbitals, made orthogonal by Löwdin's method, and our own script averages over energy, so counts and shares are approximate.", "A shell's centre is the mean energy of the middle 80% of its filled states, over all its element's atoms, and its marks are the means around their 10% and 90% points. Its count includes its share of the bonds, so a formally empty shell has one too.", "Energies are from the Fermi level, and states are counted down to −12 eV, or −17 for P 3p. A shell may have gaps between its marks, so its centre is a mean and needn't be a level. Weight in a distant band can pull a mark far out, and the centre too.", "Densities of states are of both spins, and are converged to about 5%, except beside narrow peaks and in dips. Those at the Fermi level are averaged over about 0.1 eV, so beside a steep edge they take in its tail.", "The rest of the states lies in shells that aren't named, such as most elements' outer s, or in no orbital, as between the atoms. Most metals' empty p shells aren't projected on, so their neighbours' counts and shares take in part of that weight.", "The empty d shell of Ca is projected on for the shares, and not for the counts.", "The d shell of Ca is wide enough to take in part of the neighbours' states, so its weight at the Fermi level can be too high."], "values": {"filled_shells": {"Pd 4d": {"electrons_per_atom": 9.4, "centre_eV": -3.19, "lower_mark_eV": -5.3, "upper_mark_eV": -1.6}, "P 3p": {"electrons_per_atom": 3.9, "centre_eV": -4.18, "lower_mark_eV": -6.2, "upper_mark_eV": -0.7}}, "states_at_the_fermi_level_per_eV_per_atom": 0.38, "mean_states_per_eV_per_atom_in_ranges_from_the_fermi_level": {"−1.5 to 0 eV": 0.51, "−0.3 to 0 eV": 0.47, "0 to 0.3 eV": 0.31, "0 to 1.5 eV": 0.4}, "shares_at_the_fermi_level_percent": {"Pd 4d": 34, "P 3p": 29, "Ca 3d": 16, "the rest": 22}, "states_at_the_fermi_level_per_eV_per_atom_of_its_element": {"Ca 3d": 0.23, "Pd 4d": 0.25, "P 3p": 0.44}}, "structure": {"cell": {"a": 4.054, "b": 9.962, "c": 6.975}, "sites": [["Ca", "4c", 0, 0.0548, 0.25], ["Pd", "8f", 0, 0.3433, 0.0543], ["P", "4c", 0, 0.7699, 0.25]], "relaxed_in": "r²SCAN", "starting_structure": "a calculated one from the Alexandria database"}, "ground_state": {"method": "r²SCAN", "program": "our DFT code", "energy_above_hull_meV_per_atom": 106, "magnetic_order": "none"}, "notes_on_the_results": {"notes": ["Within 1.5 eV of the Fermi level the density of states, per eV and atom and averaged over about 0.1 eV, is highest (0.86) at the lower end of that range. Within 1.5 eV of the Fermi level it is lowest (0.26) at +0.45 eV."]}, "run_times": {"this_property": ["Our DFT code, r²SCAN single point with density of states, 2 runs (8 atoms, 500 k-points, 3,240-point k-mesh for the density of states): 16 to 36 s each on 16 vCPUs.", "Of these, the runs added for the analysis of the shells (methods run: r²SCAN) used 4.3 vCPU-minutes.", "Of these, the runs added for the analysis of the Fermi level (methods run: r²SCAN) used 9.6 vCPU-minutes.", "A calculation may also rest on runs that weren't added for it."]}}